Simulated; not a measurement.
{"property": "adsorption energy", "adsorbate": "Hf(NMe2)4", "adsorbate_name": "tetrakis(dimethylamido)hafnium", "adsorbate_formula": "C8H24HfN4", "surface": "bare rutile SnO₂(110)", "series": ["Adsorption of compounds of Hf on bare rutile SnO₂(110), changing the ligands", "Adsorption of the compounds M(NMe2)4 on bare rutile SnO₂(110), changing the central atom M", "Adsorption of Hf(NMe2)4 on bare oxides, changing the oxide", "Adsorption of Hf(NMe2)4 on the bare (110) faces of rutile oxides, changing the metal", "Adsorption of Hf(NMe2)4 on rutile SnO₂(110), changing how the surface is ended"], "definition": "The energy of the slab with one adsorbate, less those of the relaxed clean slab and the free adsorbate, so that a negative one means binding. It has no zero-point, thermal or spin–orbit term.", "method": "Plane-wave PAW DFT, with a dipole correction and Gaussian smearing of 0.01 eV, extrapolated to none. r²SCAN+rVV10 relaxed the slabs at a cutoff of 570 eV with the Γ point. rev-vdW-DF2, RPBE-D3 and HSE06-D3 are self-consistent single points on those structures, at 510 eV. D3 is the dftd3 library's, with zero damping for RPBE and Becke–Johnson damping for HSE06. The free adsorbate is in a box, at Γ, relaxed from a conformer that the learned potential OrbMol chose. The DFT code's cutoffs are the middle of a smooth edge, and its single points have its search for lower electronic states. Its runs with the adsorbate are spin-polarised, with a free moment. This state may have a partly filled band, so it and the clean slab also had single points with a Γ-centred 3×3 mesh. Those raise its energy in r²SCAN+rVV10 by 0.32 eV (7% of the first value), and give the values here. The structures were relaxed on the first mesh, from which the levels, moments and other properties come too. The lowest few structures were ranked again on the denser mesh, which gives the other relaxed structures' energies.", "slab": "The slab was cut from the bulk crystal, with 4 trilayers, of which the lowest 2 are held. Its back is bare and relaxed. Its cell has 96 O and 48 Sn, and one adsorbate on one side, which is 0.78 per nm².", "search": "The learned potential PET-MAD with D3 and another learned potential proposed poses from 240 starts and 48 further moves. DFT took a few steps in 10 trials, and went on to relax 3. The search was for the whole molecule, and didn't look for its reactions, whose products may lie much lower. Starts were put in contact, so a barrier may lie between the gas and a structure here.", "known_errors": "Against 25 measured energies of small molecules on bare MgO, TiO₂ and ZnO, r²SCAN+rVV10 passed our check. It missed them by 0.12 eV on average (20% of their mean), always binding too strongly, and changes between like cases by 0.08 eV (23%). The other methods' errors in the energies were 9% in rev-vdW-DF2, 17% in RPBE-D3, 24% in HSE06-D3 and 19% in ωB97M-V. None of those adsorbates had Hf, so this case counts as unchecked. In 76 adsorptions of molecules on silicon and, less often, its oxide and nitride, mostly weak ones, the mean differences from our values corrected to CCSD(T) were 8% (0.05 eV) for r²SCAN+rVV10, 10% for rev-vdW-DF2, 12% for ωB97M-V, 15% for RPBE-D3 and 17% for HSE06-D3. In 70 random cases, two searches that were at least as thorough as this one differed by over 0.05 eV in five (by up to 1.2 eV, or about 50%), and in a sixth only one of them found a minimum with the molecule whole. So a lower structure is missed in a few per cent or more. In 25 cases, 1.3 to 2 times the area moved the energy by 0.02 eV on average (1%), and 0.19 at most. In 27 cases on nine crystalline faces, a slab half as thick again moved it by 0.01 eV on average (1%) and 0.08 at most, but on rutile TiO₂(110) the thickness moved it by up to 0.3 eV (12%).", "notes": ["Binding on this face changes with the number of layers. On the bare slab, split water is bound about 0.1 eV (6%) more weakly than with five or six."], "doubts": ["Some of these results are doubtful; see the notes after them."], "adsorption_energy_eV": {"r²SCAN+rVV10": -4.32, "rev-vdW-DF2": -3.79, "RPBE-D3": -3.3, "HSE06-D3": null}, "why_null": {"HSE06-D3": "It was run only on the first mesh, which is too coarse for this state."}, "agreement": "The 3 functionals agree on the sign. They span 1.02 eV, or 24% of r²SCAN+rVV10's value.", "energy_from_the_free_adsorbate_on_the_first_mesh_which_is_too_coarse_eV": {"r²SCAN+rVV10": -4.63, "rev-vdW-DF2": -4.1, "RPBE-D3": -3.62, "HSE06-D3": -4.33}, "log10_of_the_desorption_rate_per_s": {"about": "Only an estimate, which takes the binding energy for the barrier. Its prefactor of 1e16 per second is assumed, and could be off by two or three powers of ten. Each 0.1 eV of error in the energy is about another, and r²SCAN+rVV10 mostly binds too strongly, so the true rate is probably higher, and may lie outside the range. A reaction may come first.", "150 °C": {"r²SCAN+rVV10": -35, "range_over_the_functionals": [-35, -23]}, "300 °C": {"r²SCAN+rVV10": -22, "range_over_the_functionals": [-22, -13]}}, "in_r²SCAN+rVV10": {"geometry": {"about": "A bond here is a distance within 0.4 Å of the sum of two covalent radii, or 0.3 Å with H.", "binding": "Its Hf is bonded to 3 O of the surface; 2 of its N are each bonded to 1 Sn of the surface.", "bonds_to_the_surface": {"adsorbate Hf (which had bonds to 4 N) to surface O (which had bonds to 2 Sn)": {"ang": [2.1, 2.16], "bond_index_ICOBI": [0.66, 0.57]}, "adsorbate Hf (which had bonds to 4 N) to surface O (which had bonds to 3 Sn)": {"ang": [2.45], "bond_index_ICOBI": [0.23]}, "adsorbate N (which had bonds to 2 C and 1 Hf) to surface Sn (which had bonds to 5 O)": {"ang": [2.23, 2.27], "bond_index_ICOBI": [0.5, 0.48]}}, "height_of_its_lowest_N_over_the_outermost_O_ang": 0.88, "its_most_changed_bonds_free_and_adsorbed_ang": {"Hf–N": [[2.034, 2.355], [2.034, 2.354], [2.034, 2.206], [2.035, 2.14]], "C–N": [[1.445, 1.488], [1.449, 1.484], [1.445, 1.479], [1.449, 1.481]], "C–H": [[1.101, 1.079], [1.096, 1.077], [1.101, 1.082], [1.101, 1.092]]}, "largest_move_in_the_slab_but_for_H_ang": {"Sn": 0.38}, "shortest_distance_to_its_periodic_images_ang": 4.5}, "parts_of_the_energy_on_the_first_mesh_eV": {"straining_the_slab": 2.45, "straining_the_adsorbate": 4.84, "between_its_periodic_images_without_the_slab": -0.02, "joining_the_two_in_those_shapes": -11.9}, "rVV10's_term_within_the_whole_eV": -1.25, "bader_charges_e": {"net_on_the_adsorbate's_atoms": 1.0, "at_its_closest_bonds_before_and_after": {"surface O (which had bonds to 2 Sn)": [-1.22, -1.31], "adsorbate Hf (which had bonds to 4 N)": [2.4, 2.61], "surface O (which had bonds to 3 Sn)": [-1.27, -1.33], "adsorbate N (which had bonds to 2 C and 1 Hf)": [-1.27, -1.24]}}, "dipole_of_the_free_adsorbate_debye": 0.01, "shift_of_the_vacuum_level_on_adsorption_eV": -2.64, "moments_muB": {"free_adsorbate": 0.0, "clean_slab": 0.0, "slab_with_the_adsorbate": 2.0, "of_which_on_the_adsorbate_by_hirshfeld": 1.01, "largest_on_an_atom_of_the_slab": {"Sn": 0.05}}, "other_relaxed_structures": [{"binding": "Its Hf is bonded to 1 O of the surface; 1 of its N is bonded to 1 O of the surface; 1 of its N is bonded to 1 Sn of the surface.", "closest_bonds": ["adsorbate Hf (which had bonds to 4 N) to surface O (which had bonds to 2 Sn), 2.07 Å", "adsorbate N (which had bonds to 2 C and 1 Hf) to surface O (which had bonds to 2 Sn), 1.44 Å"], "moment_muB": 0.0, "energy_from_the_same_zero_eV": -2.56}, {"binding": "It is split into C6H18HfN3 (bonded to the surface's O) and C2H6N (bonded to the surface's Sn). Within the adsorbate 1 Hf–N bond opened.", "moment_muB": 0.0, "energy_from_the_same_zero_eV": -3.83}], "structure": {"about": "In Å, from the slab's nearest atom, with z along the outward normal.", "cell_ang": [[11.709, 0.0, 0.0], [4.018, 10.997, 0.0], [0.0, 0.0, 37.0]], "adsorbate": ["Hf 0.55 1.70 1.10", "C 2.41 4.28 1.40", "N 1.03 4.01 0.95", "C 0.23 5.05 1.64", "H 3.13 3.53 1.10", "H 2.76 5.25 1.04", "H 2.43 4.36 2.50", "H 0.78 5.99 1.66", "H 0.01 4.76 2.68", "H -0.70 5.27 1.13", "C 1.52 -1.20 2.34", "N 1.81 0.19 2.11", "C 3.05 0.62 2.69", "H 1.46 -1.42 3.42", "H 0.60 -1.49 1.85", "H 2.34 -1.81 1.94", "H 3.22 1.68 2.52", "H 3.89 0.07 2.24", "H 3.07 0.42 3.77", "C 0.84 2.68 4.21", "N 0.22 1.85 3.21", "C -0.49 0.76 3.87", "H 1.39 3.50 3.76", "H 1.54 2.10 4.83", "H 0.09 3.10 4.89", "H -0.86 0.03 3.15", "H 0.16 0.23 4.58", "H -1.35 1.14 4.43", "C -2.35 3.24 1.64", "N -1.76 2.10 0.90", "C -2.57 0.95 1.37", "H -2.09 4.19 1.20", "H -3.44 3.18 1.62", "H -2.01 3.22 2.68", "H -2.18 -0.02 1.09", "H -2.65 1.00 2.45", "H -3.60 1.03 1.00"], "nearest_atoms_of_the_slab": ["O 0.00 0.00 0.00", "O 2.38 1.68 -0.04", "O -1.27 7.13 0.03", "Sn -1.93 2.45 -1.30", "Sn 0.76 4.30 -1.29", "O -2.60 -2.06 0.06", "O 5.21 3.40 0.05", "O -3.87 5.29 0.02", "O 0.17 2.29 -1.24", "O -1.30 4.42 -1.19", "O -2.53 0.47 -1.46", "Sn 3.97 2.52 -1.21", "O 2.82 4.21 -1.45", "O -3.99 2.56 -1.18", "Sn -1.34 -1.19 -1.20", "Sn -4.57 0.66 -1.57", "O 1.35 6.29 -1.15", "Sn 3.32 6.19 -1.56", "Sn 1.38 0.58 -1.50", "Sn -2.51 6.13 -1.18", "O 2.53 -1.08 -1.20", "O -0.06 -2.85 -1.14", "Sn -5.15 4.31 -1.14", "Sn 0.10 7.98 -1.13", "O 5.33 6.03 -1.25", "O -5.11 -1.28 -1.26", "O 5.09 0.74 -1.15", "Sn 1.95 -3.05 -1.55"]}}, "orbital_levels_from_the_vacuum_eV": {"about": "A thin slab's edges differ from a thick crystal's, and may be those of either face. An empty level within 1.2 eV of the vacuum is left out.", "r²SCAN+rVV10": {"clean_slab_over_the_whole_zone": {"highest_filled": -7.83, "lowest_empty": -6.4}, "free_adsorbate": {"highest_filled": -4.74}, "with_the_adsorbate_on_the_mesh": {"highest_filled": -4.06, "lowest_empty": -4.0, "shares_of_those_on_the_adsorbate": [0.04, 0.04]}}, "HSE06": {"clean_slab_over_the_whole_zone": {"highest_filled": -8.64, "lowest_empty": -6.22}, "free_adsorbate": {"highest_filled": -5.38}, "with_the_adsorbate_on_the_mesh": {"highest_filled": -4.0, "lowest_empty": -3.81, "shares_of_those_on_the_adsorbate": [0.04, 0.03]}}}, "notes_on_the_results": {"doubts": ["In HSE06, the slab with the adsorbate ended with another spin than that in which it was relaxed.", "In HSE06, the DFT code gave the warning gap_may_close for the slab with the adsorbate.", "With the adsorbate the slab has little or no gap in r²SCAN+rVV10, so the energy may depend more than usual on the cell, the mesh and the functional."]}, "runs_below": "They are those on the slab with its adsorbate, and any that ran out of memory. The references' had like inputs, and are left out with their warnings. The first steps were stopped after six on purpose, which the DFT code can call a failure.", "run_times": ["run in the DFT code that needed more memory, 2 runs: 73 to 180 s each on 8 vCPUs (AMD EPYC).", "relaxations with a learned potential, and not DFT (181 atoms): 77 s on one shared H100.", "search for poses with the learned potential PET-MAD-S 1.6.0 and D3 (181 atoms): 1,878 s on 16 vCPUs (Intel Xeon).", "r²SCAN+rVV10 first steps from several poses in the DFT code, 3 runs (181 atoms): 488 to 1,123 s each on 8 vCPUs (AMD EPYC).", "r²SCAN+rVV10 relaxation, 3 runs (181 atoms): 306 to 527 s each on 8 vCPUs (AMD EPYC).", "r²SCAN+rVV10 single point, 6 runs (181 atoms): 230 to 1,304 s each on 16 vCPUs (AMD EPYC, Intel Xeon).", "r²SCAN+rVV10 relaxation (181 atoms): 663 s on 16 vCPUs (AMD EPYC).", "rev-vdW-DF2 and RPBE single points (181 atoms): 597 s on 16 vCPUs (AMD EPYC).", "HSE06 single point (181 atoms): 57 s on one H200.", "r²SCAN+rVV10 single point (181 atoms): 971 s on 32 vCPUs (AMD EPYC).", "rev-vdW-DF2 single point (181 atoms): 1,587 s on 32 vCPUs (Intel Xeon).", "RPBE single point (181 atoms): 545 s on 32 vCPUs (AMD EPYC)."]}